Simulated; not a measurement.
{"formula": "Ca3NiCu2", "space_group": "Pnma", "property": "relaxed structure and formation energy", "method": {"name": "r²SCAN", "program": "dft", "known_error": "On alloys and other crystals with few anions or none in our tests, it missed measured formation enthalpies by 0.05 eV per atom and volumes by 1.5% on average. Its competing phases and elements may have used any of our builds. Put on one zero, their energies agreed within 0.13 meV per atom in nine of ten, but about one magnetic run in fifty ended in another state."}, "notes": ["A learned potential took the relaxation's first steps, and DFT finished it. No distortion of lower symmetry was looked for, except any that an order of spins or orbitals brings, so the crystal may be unstable against one.", "The hull is built from a list of measured and predicted phases of these elements, in the same method. Most of those were relaxed by a learned potential and then loosely by DFT, which in a few left the potential's cell as it was.", "In our tests the cohesive energies of 22 transition metals missed by 0.4 eV per atom on average, and a compound carries its elements' errors in proportion.", "The states at the Fermi level are averaged over about 0.1 eV.", "A label such as Ca1 counts that element's sites, in the structure's order.", "The formation energy is relative to fcc Ca, ferromagnetic fcc Ni and fcc Cu.", "Our list of phases has no other structure of this formula, so none was compared."], "values": {"formation_energy_eV_per_atom": -0.084, "energy_above_hull_meV_per_atom": 26, "cohesive_energy_eV_per_atom": 3.2, "band_gap_eV": 0.0, "states_at_fermi_level_per_eV_per_atom": 0.54, "unenhanced_sommerfeld_coefficient_mJ_per_K2_per_mol_of_atoms": 1.28, "density_g_per_cm3": 3.64, "volume_Å3_per_atom": 23.28, "magnetic_order": "none", "dimensions_of_bonding": 3, "is_polar": false, "nearest_neighbours_Å": {"Ni–Cu": 2.39, "Ca–Ni": 2.9}, "neighbours": {"Ca1": "1 Ni at 2.98 Å, 5 Cu (2 at 3.04, 2 at 3.14 and 1 at 3.34 Å) and 7 Ca (4 at 3.85, 1 at 3.89 and 2 at 3.93 Å)", "Ca2": "2 Ni at 2.90 Å, 4 Cu (1 at 2.96, 2 at 2.99 and 1 at 3.16 Å) and 7 Ca at 3.61 to 3.93 Å [1 more Cu at 3.83 Å]", "Ca3": "3 Ni (1 at 2.93 and 2 at 2.99 Å), 5 Cu (1 at 2.97, 2 at 3.03 and 2 at 3.07 Å) and 5 Ca (2 at 3.59, 1 at 3.61 and 2 at 3.72 Å)", "Ni": "3 Cu (2 at 2.39 and 1 at 2.40 Å) and 6 Ca at 2.90 to 2.99 Å", "Cu1": "1 Ni at 2.40 Å and 7 Ca at 2.99 to 3.34 Å", "Cu2": "2 Ni at 2.39 Å (117° apart) and 7 Ca at 2.96 to 3.16 Å"}, "lowest_mixture_of_other_formulas": [{"formula": "CaCu", "space_group": "P2_1/m", "share_of_atoms": 0.667, "formation_energy_eV_per_atom": -0.108, "structure_is_from": "the Materials Project"}, {"formula": "CaNi", "space_group": "R-3m", "share_of_atoms": 0.333, "formation_energy_eV_per_atom": -0.114, "structure_is_from": "Alexandria"}], "energy_above_that_mixture_meV_per_atom": 26}, "structure": {"cell": {"a": 11.619, "b": 4.074, "c": 11.806}, "sites": [["Ca", "4c", 0.0584, 0.25, 0.1261], ["Ca", "4c", 0.2125, 0.25, 0.8001], ["Ca", "4c", 0.3854, 0.25, 0.0543], ["Ni", "4c", 0.125, 0.25, 0.3696], ["Cu", "4c", 0.2942, 0.25, 0.4855], ["Cu", "4c", 0.467, 0.25, 0.8157]], "relaxed_in": "r²SCAN", "before_relaxation": {"source": "a calculated one from the Alexandria database", "space_group": "Pnma", "cell": {"a": 11.69, "b": 4.142, "c": 11.714}, "sites": [["Ca", "4c", 0.0564, 0.25, 0.1271], ["Ca", "4c", 0.2145, 0.25, 0.7999], ["Ca", "4c", 0.3854, 0.25, 0.0553], ["Ni", "4c", 0.1262, 0.25, 0.3712], ["Cu", "4c", 0.2971, 0.25, 0.4896], ["Cu", "4c", 0.4691, 0.25, 0.8154]]}}, "notes_on_the_results": {"notes": ["The relaxed crystal is itself among the listed phases, one from Alexandria.", "No lower state came from starting with parallel or opposed spins."]}, "run_times": {"relaxation_and_ground_state": ["The learned potential PET-OMat, first guess at the structure, which DFT may not use (24 atoms): 12 s on 4 vCPUs (Intel Xeon).", "r²SCAN single point (24 atoms, 20 k-points, spin-polarised): 1.9 min on 4 vCPUs (Intel Xeon).", "r²SCAN single point, 11 runs: from 18 s (24 atoms, 81 k-points, light settings) to 3.5 min (48 atoms, 45 k-points, spin-polarised, light settings) on 16 vCPUs, summing to 13 min.", "r²SCAN relaxation (24 atoms, 84 k-points, 5 steps): 70 s on 16 vCPUs (Intel Xeon).", "r²SCAN single point with band energies (24 atoms, 90 k-points, bands at 94 k-points): 98 s on 16 vCPUs (Intel Xeon).", "Together these used 4.5 vCPU-hours."]}}